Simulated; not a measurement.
{"formula": "La2Pd3GeSi4", "space_group": "P-4m2", "property": "optical response and colour of a metal", "method": {"name": "r²SCAN", "program": "dft", "known_error": "In our tests on 21 metals, its reflectance near 633 nm missed the measured one by 4 percentage points in the median, but by 19 to 28 in copper, TiN and AuAl₂, and in an earlier test by 38 in VN."}, "notes": ["The spectrum is that of independent particles, without local fields or spin–orbit coupling. The free electrons' damping isn't calculated, but taken as 0.1 eV. The transitions between bands are smeared by 0.1 eV, and their lifetimes, which would smooth peaks and dips, are left out.", "A reflectance is a flat surface's at normal incidence, and the colour is that of its mirror reflection in daylight. They and ε are means over polarisations. The film is free-standing and has that mean ε, and the sunlight is AM1.5G. The sphere is far smaller than the wavelength, and a value for a range is a mean over photon energy.", "r²SCAN misplaces the f levels of La, so the transitions from or to them are unreliable.", "The lowest plasmon is taken as the first energy at which ε₁ rises through zero with an ε₂ under 2, or under 5 if that zero is sharp. The strongest peak of energy loss can lie far higher. Over 8 eV ε₁ often grazes zero, so the plasmon can be many eV wide, and another zero could have counted. Its energy hasn't been tested against measurement."], "structure": {"cell": {"a": 4.323, "c": 9.927}, "sites": [["La", "2g", 0, 0.5, 0.2544], ["Pd", "1a", 0, 0, 0], ["Pd", "2g", 0, 0.5, 0.6186], ["Ge", "1b", 0.5, 0.5, 0], ["Si", "1c", 0.5, 0.5, 0.5], ["Si", "1d", 0, 0, 0.5], ["Si", "2g", 0, 0.5, 0.8642]], "relaxed_in": "r²SCAN", "starting_structure": "a calculated one from the Alexandria database"}, "values": {"unscreened_plasma_energy_of_free_electrons_eV": 4.01, "least_unscreened_plasma_energy_over_polarisations_eV": 2.51, "polarisation_of_plasmon_and_onset": "across c", "lowest_plasmon_eV": 15.35, "interband_onset_eV": null, "reflectance_percent": {"450 nm": 50, "550 nm": 51, "633 nm": 54, "650 nm": 54}, "permittivity_at_633_nm": {"ε1": -0.89, "ε2": 18}, "interband_ε2": {"0.5 eV": 66, "0.75 eV": 42, "1 eV": 27, "1.25 eV": 25, "1.5 eV": 22, "2 eV": 18, "3 eV": 13, "5 eV": 8.3}, "plasmonic_quality_−ε1/ε2_at_633_nm": 0.05, "colour_CIELAB": {"L*": 77, "a*": 0, "b*": 2, "C*": 2}, "sunlight_absorbed_by_an_opaque_piece_percent": 42, "daylight_through_a_10_nm_film_percent": 26, "width_of_hyperbolic_range_eV": 0.0, "absorption_of_a_small_sphere_in_water_um2_per_um3": {"400 to 700 nm": 16, "700 to 1350 nm": 5.7}, "mean_interband_ε2_from_800_to_2500_nm": 33}, "ground_state": {"method": "r²SCAN", "program": "dft", "energy_above_hull_meV_per_atom": 52, "magnetic_order": "none"}, "notes_on_the_results": {"notes": ["The free electrons' plasma energy is 4.01 eV (4.6 across c and 2.5 along c). The plasmon is given for light polarised across c, where the crystal conducts best. With the transitions between bands, the lowest plasmon lies at 15.35 eV, where that polarisation's ε₁ rises through zero and ε₂, with the free electrons' part, is 0.74.", "For light polarised across c, the ε₂ of the transitions between bands is already over 1 at 0.3 eV, the lowest energy that is looked at, so no onset is given. A clear window, in which it stays under 1 just above the plasmon, is looked for only where the plasmon lies under 5 eV.", "At 633 nm, by axis, ε is −3.2 + 18i across c and 3.8 + 19i along c. Depending on the polarisation, it reflects 56% across c and 50% along c, a contrast of 6 points.", "The absorption of a small sphere of it in water has no strong, clear peak between 0.5 and 5 eV, but rises to 57 μm² per μm³ by 5 eV. The sphere's plasmon needs ε₁ near −3.5 and a small ε₂.", "From 0.98 eV to 4.25 eV, ε₁ is negative for one polarisation and positive for another, and that is the widest of several such stretches. But to count as hyperbolic it has to be larger in size than ε₂ in both, and no such range is 0.05 eV wide. Within that stretch it comes nearest at 1.72 eV, where ε is −5.5 + 21i across c and 5.5 + 21i along c."]}, "run_times": {"this_property": ["r²SCAN single point with independent-particle optics (10 atoms, 294 k-points, 147-point k-mesh for the optics, 148 bands, k·p interpolation between the k-points): 81 s on 4 vCPUs (AMD EPYC)."]}}